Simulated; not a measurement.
{"formula": "Y3Au2Ga7", "space_group": "Cmmm", "property": "Mössbauer parameters", "of": {"nucleus": "197Au"}, "method": {"name": "r²SCAN", "program": "dft", "known_error": "Those of linear gold(I) were 11 to 38% too small, and those of square-planar gold(III) up to 1.9 mm/s off, most of all where the measured one is near zero."}, "notes": ["Spin–orbit coupling is left out, which can move the gradients at and beside Au. In our tests it moved some heavy elements' by next to nothing, and Bi's in Bi₂Se₃ by over half.", "The line was fitted to shifts from −1.47 to +2.45 mm/s, so one outside that range may be further off."], "values": {"sites": {"Au": {"isomer_shift_mm_per_s": null, "quadrupole_splitting_mm_per_s": -0.58, "Vzz_1e21_V_per_m2": -5.09, "asymmetry": 0.69, "Vzz_axis": "along b (towards a neighbouring Ga)"}}}, "structure": {"cell": {"a": 4.203, "b": 26.902, "c": 4.206}, "sites": [["Y", "2a", 0, 0, 0], ["Y", "4j", 0, 0.3155, 0.5], ["Au", "4i", 0, 0.135, 0], ["Ga", "2c", 0.5, 0, 0.5], ["Ga", "4i", 0, 0.227, 0], ["Ga", "4i", 0, 0.4199, 0], ["Ga", "4j", 0, 0.0801, 0.5]], "relaxed_in": "r²SCAN", "starting_structure": "a calculated one from the Alexandria database"}, "ground_state": {"method": "r²SCAN", "program": "dft", "energy_above_hull_meV_per_atom": 46, "magnetic_order": "none"}, "notes_on_the_results": {"notes": ["The parameters are for atoms at rest. Velocities are for the γ ray of 77.3 keV. The splitting has the sign of eQVzz, for the ground level's tabulated quadrupole moment Q of +547 mb (Stone, IAEA, INDC(NDS)-0833, 2021).", "At Au the isomer shift comes out as +4.10 mm/s.", "At Au, a coarser mesh of k-points changes the quadrupole splitting by 0.04 mm/s.", "By Löwdin's projections in the DFT code, Au's d orbitals hold 9.51 electrons, and dxy + dx²−y² − (dxz + dyz)/2 − dz² is +0.01, with z along the axis of Vzz. These counts move charge from anions to cations, so they compare only between sites with like neighbours, and to about 0.03 electron. A positive imbalance makes Vzz more positive, but uneven p orbitals, which aren't counted, often outweigh it.", "The isomer shift is against a source in Pt, from the density at the nucleus by a straight line that is fitted to the measured shifts of 12 sites. It misses those by nearly a fifth of their range, so the shift isn't given as a value."]}, "run_times": {"this_property": ["r²SCAN single point with electric field gradients (12 atoms, 810 k-points): 2.4 min on 4 vCPUs (Intel Xeon).", "r²SCAN single point with electric field gradients on a coarser k-mesh as a check (12 atoms, 480 k-points): 59 s on 4 vCPUs (Intel Xeon).", "r²SCAN single point (12 atoms, 384 k-points): 57 s on 16 vCPUs (AMD EPYC).", "Together these used 29 vCPU-minutes."]}}